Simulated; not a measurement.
{"formula": "CuAl2O4", "space_group": "Fd-3m", "property": "relaxed structure and ground state", "method": {"name": "vdW-DF-cx", "program": "VASP 6.6.1", "in_general": "The crystal is relaxed with density functional theory in VASP, a plane-wave PAW code, using vdW-DF-cx, a nonlocal van der Waals functional, with spin. DFT starts from a learned potential's guess (PET-MAD or PET-OMat) where that lies near the starting structure, and from the starting structure too where the guess goes far. A few collinear magnetic orders are tried wherever a moment survives, and the relaxation keeps the starting symmetry unless such an order lowers it. All this is at 0 K, for perfectly ordered crystals, without zero-point energy, spin–orbit coupling or a Hubbard U. VASP gives the energies, forces and stresses, and our own optimiser moves the atoms and the cell, with the stress corrected for the finite cutoff.", "caveats": ["The ground state's runs didn't search the filling of the open d or f shell, so a state of lower energy, perhaps with a gap, may have been missed.", "It is calculated as a normal spinel, with all the Cu on the tetrahedral sites. Real samples are partly inverted."]}, "values": {"volume_Å3_per_atom": 9.5, "density_g_per_cm3": 4.53, "formation_energy_eV_per_atom": -2.379, "band_gap_eV": 0.0, "magnetic_order": "ferromagnetic", "net_spin_moment_μB_per_formula_unit": 1.0, "largest_atomic_spin_moment_μB": 0.62}, "structure": {"origin_choice": 2, "cell": {"a": 8.103}, "sites": [["Cu", "8a", 0.125, 0.125, 0.125], ["Al", "16d", 0.5, 0.5, 0.5], ["O", "32e", 0.2643, 0.2643, 0.2643]], "relaxed_in": "vdW-DF-cx", "starting_structure": "a calculated one from the Materials Project", "before_relaxation": {"space_group": "Fd-3m", "origin_choice": 2, "cell": {"a": 8.062}, "sites": [["Cu", "8a", 0.125, 0.125, 0.125], ["Al", "16d", 0.5, 0.5, 0.5], ["O", "32e", 0.2645, 0.2645, 0.2645]]}}, "notes_on_the_results": {"notes": ["Relaxed CuAl₂O₄: space group Fd-3m, 14 atoms in the primitive cell, 9.50 Å³ per atom, 4.53 g/cm³", "Neighbours: Cu has 4 O at 1.95 Å [CuO₄ tetrahedron]. Al has 6 O at 1.92 Å [AlO₆ octahedron, angles 83 to 97°]. O has 3 Al at 1.92 Å and 1 Cu at 1.95 Å. The shortest Al–Al distance is 2.86 Å, Cu–Al 3.36 Å and Cu–Cu 3.51 Å.", "Formation energy: −2.379 eV per atom, from fcc Cu (space group Fm-3m), fcc Al (space group Fm-3m) and O₂ molecules.", "Magnetism: ferromagnetic, with a net moment of 1.00 μB per formula unit (μ₀M = 0.175 T). The moments within atomic spheres, whose radii are about 0.4 of each atom's shortest bond and so grow with it, are Cu 0.62, O 0.08 μB.", "This is the lowest state found from 15 collinear starts. On the structure relaxed from parallel spins, rougher runs with fewer k-points give the states these energies in meV per Cu, by the share of Cu–Cu pairs that are opposed: parallel, 0; all at 3.51 Å and all at 6.72 Å, +17.0; 1/4 at 3.51 Å and 7/12 at 6.72 Å, +29; 1/4 at 3.51 Å and 3/4 at 6.72 Å, +33. With the full k-points, and relaxed only where that promised a gain, the best other state lies 20 meV per Cu higher. The list leaves out further states, from +41 up.", "Band gap (vdW-DF-cx): none, so it is a metal. The density of states at the Fermi level, averaged over about 0.1 eV, is 0.71 per eV per atom. Its spin polarisation is 100%, in favour of the minority spin. It is a half-metal: the majority spin has a gap of 3.68 eV, with the Fermi level 0.20 eV above the gap's lower edge."]}, "run_times": {"this_calculation": ["VASP, vdW-DF-cx single point, 16 runs (14 atoms): from 35 s (128 k-points, spin-polarised, light settings) to 2.1 min (7×7×7 k-mesh, spin-polarised) on 16 vCPUs, summing to 15 min.", "VASP, vdW-DF-cx single point, 4 runs (spin-polarised, light settings): from 84 s (28 atoms, 64 k-points) to 7.0 min (56 atoms, 32 k-points) on 32 vCPUs (AMD EPYC), summing to 13 min.", "The learned potential PET-OMat, finite-difference Hessian to precondition DFT's relaxation (14 atoms): 11 s on 4 vCPUs (AMD EPYC).", "VASP, vdW-DF-cx relaxation (14 atoms, 6×6×6 k-mesh, spin-polarised, 3 steps): 4.3 min on 16 vCPUs (AMD EPYC).", "VASP, vdW-DF-cx single point with band energies (14 atoms, 7×7×7 k-mesh, bands at 56 k-points, spin-polarised): 2.8 min on 16 vCPUs (AMD EPYC).", "Together these used 13 vCPU-hours."]}}